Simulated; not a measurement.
{"formula": "Sr6AsS4", "space_group": "Cmcm", "property": "relaxed structure and formation energy", "method": {"name": "r²SCAN+rVV10", "program": "dft", "known_error": "On compounds with a large volume per atom in our tests, it missed measured formation enthalpies by 0.06 eV per atom and volumes by 1.7% on average. Its competing phases and elements may have used any of our builds. Put on one zero, their energies agreed within 0.13 meV per atom in nine of ten, but about one magnetic run in fifty ended in another state."}, "notes": ["A learned potential took the relaxation's first steps, and DFT finished it. No distortion of lower symmetry was looked for, except any that an order of spins or orbitals brings, so the crystal may be unstable against one.", "The hull is built from a list of measured and predicted phases of these elements, in the same method. Most of those were relaxed by a learned potential and then loosely by DFT, which in a few left the potential's cell as it was.", "A label such as Sr1 counts that element's sites, in the structure's order.", "The formation energy is relative to fcc Sr (ferromagnetic in r²SCAN+rVV10, unlike the real metal; the moments lower that metal by about 8 meV per Sr atom), grey As and orthorhombic S₈.", "Our list of phases has no other structure of this formula, so none was compared.", "r²SCAN+rVV10 can give a metal moments that are too large, or that the real one lacks, and can choose the wrong order."], "caution": "Some of these results are doubtful; see the notes after them.", "structure": {"cell": {"a": 4.3, "b": 13.972, "c": 21.493}, "sites": [["Sr", "4a", 0, 0, 0], ["Sr", "4c", 0, 0.1776, 0.25], ["Sr", "8f", 0, 0.2731, 0.5855], ["Sr", "8f", 0, 0.4545, 0.1667], ["As", "4c", 0, 0.8408, 0.25], ["S", "8f", 0, 0.0926, 0.123], ["S", "8f", 0, 0.3622, 0.0426]], "relaxed_in": "r²SCAN+rVV10", "before_relaxation": {"source": "a calculated one from the Alexandria database", "space_group": "Cmcm", "cell": {"a": 4.328, "b": 14.076, "c": 21.729}, "sites": [["Sr", "4a", 0, 0, 0], ["Sr", "4c", 0, 0.1794, 0.25], ["Sr", "8f", 0, 0.2741, 0.5844], ["Sr", "8f", 0, 0.4545, 0.1661], ["As", "4c", 0, 0.8419, 0.25], ["S", "8f", 0, 0.0929, 0.1234], ["S", "8f", 0, 0.3622, 0.0428]]}}, "values": {"formation_energy_eV_per_atom": -2.077, "energy_above_hull_meV_per_atom": 47, "cohesive_energy_eV_per_atom": 4.53, "band_gap_eV": 0.0, "states_at_fermi_level_per_eV_per_atom": 0.02, "unenhanced_sommerfeld_coefficient_mJ_per_K2_per_mol_of_atoms": 0.06, "density_g_per_cm3": 3.75, "volume_Å3_per_atom": 29.35, "magnetic_order": "ferromagnetic", "kind_of_order_is_decided_in_this_method": false, "net_moment_μB_per_formula_unit": 0.99, "dimensions_of_bonding": 3, "is_polar": false, "nearest_neighbours_Å": {"Sr–S": 2.94, "Sr–As": 3.13}, "neighbours": {"Sr1": "6 S (2 at 2.94 and 4 at 3.03 Å) [SrS₆ octahedron]", "Sr2": "2 S at 2.98 Å and 2 As at 3.13 Å [SrS₂As₂, with angles of 87, 107 and 133°]", "Sr3": "5 S (2 at 2.97, 2 at 3.01 and 1 at 3.02 Å) and 1 As at 3.88 Å [SrS₅As octahedron, uneven bonds]", "Sr4": "3 S (1 at 2.96 and 2 at 3.04 Å) and 2 As at 3.22 Å [SrS₃As₂ square pyramid]", "As": "8 Sr (2 at 3.13, 4 at 3.22 and 2 at 3.88 Å)", "S1 and S2": "6 Sr at 2.94 to 3.04 Å"}, "shortest_distances_of_other_pairs_Å": {"Sr–Sr": 3.58}, "lowest_mixture_of_other_formulas": [{"formula": "SrS", "space_group": "Fm-3m", "share_of_atoms": 0.727, "formation_energy_eV_per_atom": -2.489, "structure_is_from": "the Materials Project"}, {"formula": "Sr5As3", "space_group": "P6_3/mcm", "share_of_atoms": 0.242, "formation_energy_eV_per_atom": -1.293, "structure_is_from": "the Materials Project"}, {"formula": "Sr", "share_of_atoms": 0.03}], "energy_above_that_mixture_meV_per_atom": 47}, "notes_on_the_results": {"notes": ["The states at the Fermi level are averaged over about 0.1 eV. Its bands overlap so little that this average may be what gives it most of them, so they and the Sommerfeld coefficient are only rough.", "Through its 0 to 2 As and 2 to 6 S, each Sr shares edges with 6 to 12 Sr, and corners with 6 to 12 Sr (Sr–S/As–Sr 87 to 179°).", "The magnetic order is undecided, since a rougher run with opposed spins, which are slight within the atomic spheres, ended near or below parallel spins and wasn't followed up.", "Any gap is under 0.05 eV, as the valence and conduction bands touch or nearly do.", "Its bands, in r²SCAN+rVV10, touch or overlap only slightly, and that functional can close a real gap."]}, "run_times": {"relaxation_and_ground_state": ["The learned potential PET-MAD, first guess at the structure, which DFT may not use (22 atoms): 9 s on 4 vCPUs (AMD EPYC).", "r²SCAN+rVV10 single point, 12 runs: from 11 s (22 atoms, 96 k-points, light settings) to 38 s (44 atoms, 48 k-points, spin-polarised, light settings) on 16 vCPUs (AMD EPYC), summing to 4.7 min.", "r²SCAN+rVV10 relaxation, 2 runs (22 atoms, 96 k-points, 5 steps): 22 s and 48 s (spin-polarised) on 16 vCPUs (AMD EPYC).", "r²SCAN+rVV10 single point with band energies, 3 runs (22 atoms, 160 k-points, spin-polarised): from 37 s (bands at 16 k-points) to 59 s (bands at 86 k-points) on 16 vCPUs (AMD EPYC), summing to 2.3 min.", "Together these used 2.2 vCPU-hours."]}}